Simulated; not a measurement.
{"formula": "LaCd", "space_group": "Pm-3m", "property": "surface energy and work function", "of": {"face": "(1 0 0)", "termination": "half a plane of Cd, with La at 1.96 Å beneath it as cut"}, "method": {"name": "r²SCAN on a slab", "program": "dft", "known_error": "In our r²SCAN tests on four faces of Fe and Ni, work functions were 0.25 to 1.0 eV too low, and Fe's mean surface energy matched measurement; other magnets' are untested."}, "notes": ["The slab was started in the crystal's magnetic order, and no other was tried at the face.", "The surface stress is rough: in our test on one face of a metal, it went from 0.8 to 1.9 N/m with the mesh and the thickness.", "The cut leaves half of one plane on each side, and a face that ends in a whole plane can have very different values.", "The cut breaks 25.9 La–Cd (3.40 Å) and 6.5 La–La (3.93 Å) bonds per nm², for the two new faces together.", "The slab is bare and stoichiometric. A learned potential (PET-OMat) chose its cut and starting positions, from which r²SCAN relaxed it, with its middle held. A reconstruction may have been missed, and no other thickness was tried."], "caution": "The crystal's structure or ground state is in some doubt; see the notes after the results.", "structure": {"cell": {"a": 3.93}, "sites": [["La", "1a", 0, 0, 0], ["Cd", "1b", 0.5, 0.5, 0.5]], "relaxed_in": "r²SCAN", "starting_structure": "a measured one from the Crystallography Open Database", "slab": {"atoms": 16, "thickness_A": 15.7, "surface_cell": {"a": 3.93, "b": 7.86, "gamma": 90.0}}}, "values": {"surface_energy_J_per_m2": 1.0, "work_function_eV": 3.63, "tensile_surface_stress_averaged_over_directions_N_per_m": 0.6, "outer_atoms_move_out_from_slab_middle_A": {"Cd": -0.06}}, "ground_state": {"method": "r²SCAN", "program": "dft", "energy_above_hull_meV_per_atom": 0, "magnetic_order": "ferromagnetic"}, "notes_on_the_results": {"notes": ["Another cut of this face gives 0.97 J/m², as the mean of its two sides.", "The remaining notes are on the crystal's structure and ground state.", "DFT often gives a metal weak moments that the real one lacks, so this one's may not be real."]}, "run_times": {"this_property": ["The learned potential PET-OMat, first guess at the structure, which DFT may not use (2 atoms): 10 s on 4 vCPUs (AMD EPYC).", "The learned potential PET-OMat, screening and relaxations of candidate slabs, 3 runs (at most 96 atoms): from 25 s (1 face) to 40 s (8 faces) on 16 vCPUs (AMD EPYC), summing to 97 s.", "r²SCAN relaxation in a fixed cell, 5 runs (spin-polarised, cell with vacuum): from 24 s (8 atoms, 100 k-points, 3 steps) to 2.2 min (28 atoms, 28 k-points, 4 steps) on 16 vCPUs (AMD EPYC), summing to 4.6 min.", "r²SCAN single point, 4 runs (spin-polarised, cell with vacuum): from 41 s (14 atoms, 100 k-points) to 3.5 min (28 atoms, 60 k-points) on 16 vCPUs (AMD EPYC), summing to 6.2 min.", "r²SCAN single point, 6 runs (spin-polarised): from 20 s (2 atoms, 3,332 k-points) to 2.4 min (4 atoms, 1,740 k-points) on 4 vCPUs (AMD EPYC), summing to 6.8 min.", "Together these used 3.8 vCPU-hours.", "These runs were for 5 cuts of its faces together."]}}